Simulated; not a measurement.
{"formula": "AgSc(CO3)2", "space_group": "C2/c", "property": "band gap", "method": {"name": "HSE06, without phonons or spin–orbit coupling, but for the values that name the coupling", "program": "dft"}, "notes": ["HSE06's band edges were sought on its k-mesh, at points where the ground state's bands lie at or near their edges, and where its own levels pointed to a narrower gap. So a place that symmetry doesn't fix is usually taken from those bands, and is only rough.", "Coordinates of k are in the reciprocal axes of the conventional cell."], "caution": "The crystal's structure or ground state is in some doubt; see the notes after the results.", "values": {"band_gap_eV": 4.93, "gap_type": "indirect, but nearly direct", "valence_top_at": "near k = (0.1, 0, 0.17)", "conduction_bottom_at": "Γ", "least_direct_gap_eV": 4.94, "least_direct_gap_at": "Γ", "band_gap_with_spin_orbit_eV": 4.91}, "structure": {"cell": {"a": 9.02, "b": 8.055, "c": 6.825, "beta": 117.05}, "sites": [["Ag", "4e", 0, 0.0725, 0.25], ["Sc", "4e", 0, 0.5793, 0.25], ["C", "8f", 0.2346, 0.357, 0.2672], ["O", "8f", 0.0846, 0.3755, 0.1069], ["O", "8f", 0.1589, 0.2325, 0.7514], ["O", "8f", 0.2388, 0.0584, 0.5602]], "relaxed_in": "r²SCAN", "starting_structure": "a calculated one from the Alexandria database"}, "ground_state": {"method": "r²SCAN", "program": "dft", "energy_above_hull_meV_per_atom": 34, "band_gap_eV": 3.56, "magnetic_order": "none"}, "notes_on_the_results": {"notes": ["At their nearest, the two edges' k-points lie 0.22 Å⁻¹ apart.", "The gap with spin–orbit coupling is HSE06's, less the 0.02 eV that the coupling takes from the gap in r²SCAN on this structure.", "The remaining notes are on the crystal's structure and ground state.", "The crystal lies 34 meV per atom above another structure of this formula, one from our own calculations in space group R-3."], "on_the_method": {"known_error": "In our tests on crystals other than halides to which it gave 4 to 6 eV, HSE06 missed 14 measured band gaps by 0.4 eV on average, nearly always too narrow, and 28 edges of absorption by as much, either way."}}, "run_times": {"this_property": ["HSE06 single point with band energies (20 atoms, 3×3×3 k-mesh, bands at 6 k-points): 18 s on 16 vCPUs (AMD EPYC).", "r²SCAN+SOC single point with band energies (20 atoms, 45 k-points, with a search for the band edges over many further k-points): 13 s on 16 vCPUs (AMD EPYC).", "Together these used 8.3 vCPU-minutes.", "Of these, the runs added for a study of the band edges with spin–orbit coupling (methods run: r²SCAN+SOC) used 3.5 vCPU-minutes.", "A calculation may also rest on runs that weren't added for it."]}}